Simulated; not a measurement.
{"formula": "BaZrS3", "space_group": "Pnma", "property": "each d shell's own U and V, and the gap and moments with them", "method": {"name": "linear response for U and V, starting from the crystal as relaxed in r²SCAN+rVV10", "program": "dft", "settings": {"element": "Zr"}, "run_in": "PBEsol+U+V", "as_run": ["The DFT code calculated U and V by linear response in PBEsol, without spin and with no atom moved, and repeated that until they were self-consistent."], "by_quantity": ["band gap: PBEsol with its own U and V"], "in_general": "U, the repulsion within a d shell, and V, that with the ligands' p shells, come from their occupations' response to shifted levels, self-consistently in PBEsol, on the ground state's structure and magnetic order. A U belongs to its functional and orbitals, here the 2+ ions'. Gaps missed measured ones by 0.7 eV on average. A 3d oxide's valence top can be falsely O p, as in LiCoO₂. The DFT code calculates the states, their responses and each U and V. Our own scripts take means, gaps and orbitals' shares from its outputs, and the middle of any V that it gives only as a range.", "caveats": ["U and V are calculated, but the orbitals on which they act were chosen here partly for giving gaps nearer to some measured ones, perhaps including this crystal's."]}, "notes": ["The DFT code calculated U and V by linear response in PBEsol, without spin and with no atom moved, and repeated that until they were self-consistent."], "structure": {"cell": {"a": 7.098, "b": 9.993, "c": 7.011}, "sites": [["Ba", "4c", 0.0467, 0.25, 0.4902], ["Zr", "4a", 0, 0, 0], ["S", "4c", 0.4951, 0.25, 0.5633], ["S", "8d", 0.2105, 0.533, 0.7105]], "relaxed_in": "r²SCAN+rVV10", "starting_structure": "a calculated one from the Materials Project"}, "values": {"mean_U_by_linear_response_in_eV": 3.5, "mean_V_to_the_ligands_by_linear_response_in_eV": 0.77, "band_gap_by_PBEsol+U+V_in_eV": 1.62, "largest_moment_of_an_atom_by_PBEsol+U+V_in_μB": 0, "d_share_of_the_valence-band_top_by_PBEsol+U+V_in_%": 2}, "notes_on_the_results": {"notes": ["U: Zr 3.50 eV. V: Zr–S 0.77 eV at 2.54 Å.", "Raising the d levels of one Zr atom drives electrons out of its shell at 0.464 per eV with the potential held, and at 0.198 once the other electrons have responded. U is roughly the difference of those two rates' reciprocals.", "Occupations of the natural d orbitals, out of 1: Zr, 2.23 electrons, 0.31 × 2, 0.16 × 3 of each spin.", "Band gap: U and V give 1.62 eV, the same U alone gives 1.51 eV, and plain PBEsol gives 0.90 eV.", "Within 0.3 eV of the k-mesh's band edges, the valence band is 94% S p, and the conduction band 87% Zr d. Here d is counted on the 2+ ions' orbitals."]}, "run_times": {"this_calculation": ["PBEsol+U+V self-consistent Hubbard parameters by DFPT with ground states and bands (20 atoms, 2×2×2 k-mesh, 2-point q-mesh): 3.6 min on 16 vCPUs (AMD EPYC)."]}}